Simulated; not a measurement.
{"material": "amorphous C₂₉N₂₅H₂₃Si₂₃ at 2.001 g/cm³", "nominal_atomic_percent": {"C": 29.0, "H": 23.0, "N": 25.0, "Si": 23.0}, "how_its_cells_were_made": "Learned potentials (NEPs) cooled 6 melts of about 119 atoms (starting temperature 3400 to 4000 K) at 7.4 to 35 K/ps, at the stated density. Of several coolings of each, the amorphous one of lowest energy was annealed by the learned potential PET-MAD. The amorphous ones were 6 from NEP89. VASP, in r²SCAN+rVV10 without spin, then relaxed each glass's atoms at 0 K. Springs hindered gas molecules from forming while it was hot. The density is an input. So fast a quench leaves far more dangling bonds than a real film has, and the composition may really crystallise or unmix.", "cell": "Number 1 of 5. One cell's values scatter about the glass's.", "atoms_in_the_cell": {"C": 34, "H": 27, "N": 29, "Si": 27}, "structure": {"method": "A learned potential's quench, last relaxed in r²SCAN+rVV10 by our DFT code.", "cubic_cell_side_angstrom": 10.991, "positions_angstrom": {"C": [[8.87, 10.08, 4.26], [1.14, 5.1, 4.19], [3.98, 8.44, 0.71], [9.57, 8.6, 1.79], [10.9, 10.32, 8.64], [10.91, 9.18, 7.67], [9.65, 2.35, 4.55], [5.87, 2.74, 0.57], [7.75, 10.73, 3.9], [5.52, 9.26, 9.37], [10.76, 8.67, 2.43], [3.27, 9.03, 8.1], [6.53, 3.5, 10.73], [4.04, 8.9, 9.26], [6.1, 6.65, 7.67], [4.92, 10.23, 2.18], [0.13, 9.79, 3.29], [0.02, 0.6, 8.19], [10.26, 10.49, 4.04], [9.1, 5.91, 6.59], [0.37, 5.65, 3.0], [9.53, 6.33, 7.78], [0.21, 1.75, 9.02], [8.68, 8.67, 4.77], [3.52, 8.25, 10.43], [0.45, 2.95, 8.46], [6.86, 3.03, 9.32], [0.88, 4.0, 10.72], [7.04, 4.84, 0.16], [2.41, 0.97, 3.25], [5.2, 2.04, 1.43], [5.82, 5.52, 8.32], [0.92, 4.18, 9.13], [5.05, 9.36, 1.15]], "H": [[9.48, 2.55, 1.36], [8.53, 7.97, 3.94], [7.88, 3.34, 9.06], [6.83, 10.21, 4.18], [8.22, 9.84, 7.48], [5.66, 10.34, 9.23], [8.9, 9.45, 1.95], [0.07, 3.29, 10.9], [1.79, 3.48, 0.05], [10.72, 9.54, 6.64], [7.18, 5.42, 10.24], [1.17, 10.06, 3.3], [4.36, 5.57, 9.64], [4.11, 2.13, 1.43], [0.39, 3.0, 7.38], [5.77, 0.42, 7.16], [7.81, 8.62, 5.41], [0.06, 0.78, 7.12], [3.92, 10.21, 2.62], [9.55, 8.33, 5.33], [6.82, 1.94, 9.27], [10.65, 0.35, 4.58], [0.28, 1.59, 10.09], [7.53, 10.06, 0.04], [9.95, 10.75, 0.22], [0.95, 9.42, 0.04], [10.3, 5.76, 3.28]], "N": [[9.68, 8.27, 10.08], [4.86, 6.23, 2.31], [2.58, 4.68, 6.65], [1.81, 1.28, 2.31], [4.15, 7.04, 5.02], [2.48, 7.78, 3.2], [7.23, 7.51, 0.59], [4.76, 0.36, 7.23], [3.32, 5.49, 9.58], [10.45, 2.59, 5.34], [3.97, 3.09, 8.4], [8.83, 5.5, 5.48], [5.67, 8.85, 6.45], [3.05, 1.98, 5.82], [8.06, 8.92, 7.88], [7.76, 5.61, 2.61], [8.94, 3.19, 1.93], [1.2, 7.05, 8.91], [9.79, 5.84, 0.67], [6.33, 6.11, 4.77], [1.75, 7.59, 6.06], [1.81, 6.6, 0.92], [5.69, 2.77, 6.57], [7.53, 0.87, 3.06], [5.08, 1.32, 4.21], [7.17, 3.46, 4.17], [3.34, 9.94, 5.22], [1.82, 4.04, 4.04], [4.44, 4.12, 4.46]], "Si": [[6.48, 6.13, 1.46], [1.36, 5.84, 6.08], [9.49, 8.1, 8.34], [3.46, 7.17, 1.9], [8.25, 2.42, 3.32], [1.0, 7.34, 2.46], [5.65, 3.76, 8.06], [4.26, 9.79, 6.72], [10.64, 9.74, 10.38], [6.48, 9.01, 0.03], [5.78, 0.83, 2.69], [3.52, 0.68, 4.72], [7.6, 5.17, 4.27], [1.57, 8.29, 7.7], [2.88, 8.18, 4.86], [5.65, 2.91, 4.86], [6.43, 8.43, 7.98], [4.82, 5.76, 4.05], [8.55, 4.75, 1.31], [4.23, 1.98, 7.1], [2.96, 3.66, 5.29], [0.27, 5.73, 8.17], [2.78, 4.34, 8.4], [9.04, 7.46, 0.46], [2.39, 6.81, 10.14], [5.62, 7.16, 5.95], [0.47, 5.32, 1.04]]}}, "density": {"method": "It's an input.", "g_per_cm3": 2.0}, "pressure": {"method": "The static pressure at that density, in r²SCAN+rVV10 by our DFT code.", "known_error": "It was within 1.5 GPa of VASP's in 19 films. It depends on the quench, and isn't a prediction of a deposited film's stress.", "gpa": -2.0}, "thermal_conductivity": {"method": "Calculated by the harmonic theory of Allen and Feldman, in r²SCAN+rVV10 without spin, by our plane-wave PAW DFT code. That relaxed the cell's atoms again at its volume, to 0.003 eV/Å, and found its force constants by perturbation theory, at 500 eV and the k-point (¼, ¼, ¼). They were interpolated to 4×4×4 wavevectors. The long-ranged forces of the Born charges are left out in this cell, where the filled and empty levels at that k-point, which may be a defect's, lie within 0.5 eV, and the levels there are smeared by 0.05 eV. A mode's diffusivity sums its couplings to the others by the heat flux, and we gave that sum's delta function a Gaussian's standard deviation of 1.9 meV, which is four spacings of the lower half of the modes. The modes have Bose–Einstein statistics, and the structure is frozen at every temperature. Anharmonicity, the long free paths of sound waves, any electrons' heat and a film's interfaces are left out.", "known_error": "It failed its check, and can read far too low. For 17 films of silicon nitride, silicon and carbon at room temperature, it gave a median 0.7 of the measured value, and 0.4 to 1.0 for eight in ten. It told them apart no better than one constant does. Hydrogenated silicon came out at a third of the measured value, and a bulk diamond-like carbon at under a tenth. Three carbon films read 0.8 to 1.5 at room temperature, and 0.4 to 0.9 at 100 K.", "at_300_k_w_per_m_k": 0.773, "along_x_y_and_z_at_300_k_w_per_m_k": [0.62, 0.88, 0.82], "by_temperature_w_per_m_k": {"100 K": 0.332, "150 K": 0.498, "200 K": 0.62, "250 K": 0.709, "300 K": 0.773, "400 K": 0.857, "500 K": 0.905, "600 K": 0.935}}, "notes_on_the_results": {"remarks": ["One melt gave no relaxation. The relaxation stalled."]}, "run_times": ["r²SCAN+rVV10 relaxation, perturbation theory and Allen–Feldman sums in our DFT code (117 atoms): 677 s on 16 vCPUs (AMD EPYC)."]}